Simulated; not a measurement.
{"formula": "Na2CuCdF6", "space_group": "P2_1/c", "property": "Bader charges", "method": {"name": "r²SCAN+U (U = 3 eV on Cu), with Bader's analysis of the density", "program": "our DFT code", "known_error": "In our tests on over 100 crystals, our DFT code's and VASP's mean charges of an element differed by 0.01 e in the median, and by about 0.3 e at most, in perchlorates, where our DFT code's match a calculation with all the electrons."}, "notes": ["A Bader charge is not an oxidation state: in a salt it's usually smaller, and in an alloy it also counts how the atoms share the space.", "Our own script averages the atoms' charges, and gives any maximum of the density on a bond between two like atoms of a non-metal or metalloid to those atoms.", "The remaining notes are on the crystal's structure and ground state.", "In our tests on five chlorides and bromides, the gap in r²SCAN with a U was up to 1.5 eV too narrow. We have tested no fluoride, whose gap may be several eV too narrow.", "r²SCAN+U can choose the wrong magnetic order, or give one to a crystal that really has none."], "values": {"mean_charges_e": {"Na": 0.91, "Cu": 1.44, "Cd": 1.49, "F": -0.79}, "mean_basin_volumes_Å3": {"Na": 8.2, "Cu": 9.0, "Cd": 14.2, "F": 14.6}}, "structure": {"cell": {"a": 5.457, "b": 5.643, "c": 9.638, "beta": 120.93}, "sites": [["Na", "4e", 0.2145, 0.0628, 0.7393], ["Cu", "2a", 0, 0, 0], ["Cd", "2d", 0.5, 0, 0.5], ["F", "4e", 0.1069, 0.2148, 0.4343], ["F", "4e", 0.205, 0.6852, 0.4238], ["F", "4e", 0.3876, 0.0647, 0.2518]], "relaxed_in": "r²SCAN+U (U = 3 eV on Cu)", "starting_structure": "a calculated one from the Alexandria database"}, "ground_state": {"method": "r²SCAN+U", "program": "our DFT code", "energy_above_hull_meV_per_atom": 33, "magnetic_order": "antiferromagnetic"}, "run_times": {"this_property": ["Our DFT code, r²SCAN+U single point with Bader charges (40 atoms, 96 k-points, spin-polarised): 2.5 min on 16 vCPUs (Intel Xeon)."]}}